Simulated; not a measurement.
{"formula": "BaZrSi3O9", "space_group": "P-6c2", "property": "refractive index and optical absorption", "method": {"name": "r²SCAN by independent particles, moved to HSE06's gap, without excitons, local fields, phonons or spin–orbit coupling", "program": "dft", "known_error": "In our tests on 54 crystals with direct gaps over 1.2 eV, it missed the refractive index measured below the gap by 3% on average, while Abbe numbers were about a quarter too high, and absorption near the edge was often only half the measured."}, "notes": ["The onsets share the error of HSE06's gap. In our tests on 19 crystals other than halides to which it gave over 6 eV, HSE06 missed the measured gap, mostly an edge of absorption, by 0.65 eV on average, and was usually too narrow.", "The remaining notes are on the crystal's structure and ground state.", "The gap in r²SCAN is typically 20 to 30% too narrow, by our tests."], "values": {"refractive_index_at_long_wavelengths": 1.66, "electronic_permittivity": 2.76, "refractive_index_at_589_nm": 1.68, "birefringence_at_long_wavelengths": 0.0, "birefringence_at_589_nm": 0.001, "abbe_number": 60, "onset_of_direct_absorption_at_1_per_μm_eV": 6.61, "onset_above_band_gap_eV": 0.09, "onset_of_direct_absorption_at_10_per_μm_eV": 7.09, "direct_absorption_at_589_nm_per_μm": 0, "efficiency_of_an_ideal_solar_cell_0.5_μm_thick_by_direct_absorption_percent": 0.0}, "measured": ["Measured: refractive index 1.681 (at 589 nm, middle principal value).", "Measured: refractive index 1.675 (at 589 nm, in the basal plane).", "Measured: refractive index 1.6813 (bazirite, at 589 nm, in the basal plane)."], "structure": {"cell": {"a": 6.785, "c": 10.059}, "sites": [["Ba", "2a", 0, 0, 0], ["Zr", "2c", "1/3", "2/3", 0], ["Si", "6k", 0.4436, 0.054, 0.25], ["O", "6k", 0.4213, 0.2842, 0.25], ["O", "12l", 0.0857, 0.4061, 0.117]], "relaxed_in": "r²SCAN", "starting_structure": "a calculated one from the Materials Project"}, "ground_state": {"method": "r²SCAN", "program": "dft", "energy_above_hull_meV_per_atom": 0, "magnetic_order": "none"}, "notes_on_the_results": {"notes": ["Every transition is moved up by 1.18 eV, which makes the least direct gap 6.58 eV, as in HSE06. The band gap in HSE06 is 6.52 eV, and without phonons nothing is absorbed between the two.", "The transition across r²SCAN's least direct gap, at K, is forbidden or nearly so: its Kane energy 2|p|²/m is under 0.01 eV. The first transition at that point whose mean Kane energy is 1 eV or more lies 1.04 eV higher.", "Some polarisation reaches 1 per μm at 6.58 eV, and at 7.00 eV all of them do, a spread of 0.42 eV. By axis, it is first reached at 7.00 eV across c and 6.58 eV along c.", "Up to 14 eV, the mean ε₂, smoothed, has peaks of 2.2 at 8.2 eV, 3.1 at 10.7 eV and 3.1 at 12.7 eV."]}, "run_times": {"this_property": ["HSE06 single point with band energies (28 atoms, 18 k-points, bands at 2 k-points): 35 s on 16 vCPUs (AMD EPYC).", "r²SCAN single point with independent-particle optics, 2 runs (28 atoms, 48 k-points): 40 s (1 k-point for the optics, 74 empty bands) and 19 min (106 empty bands) on 4 vCPUs (AMD EPYC).", "Together these used 87 vCPU-minutes."]}}